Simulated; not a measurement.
{"formula": "Zr2Se", "space_group": "P6_3/mmc", "property": "optical response and colour of a metal", "method": {"name": "r²SCAN", "program": "dft", "known_error": "In our tests on 21 metals, its reflectance near 633 nm missed the measured one by 4 percentage points in the median, but by 19 to 28 in copper, TiN and AuAl₂, and in an earlier test by 38 in VN."}, "notes": ["The spectrum is that of independent particles, without local fields or spin–orbit coupling. The free electrons' damping isn't calculated, but taken as 0.1 eV. The transitions between bands are smeared by 0.1 eV, and their lifetimes, which would smooth peaks and dips, are left out.", "A reflectance is a flat surface's at normal incidence, and the colour is that of its mirror reflection in daylight. They and ε are means over polarisations. The film is free-standing and has that mean ε, and the sunlight is AM1.5G. The sphere is far smaller than the wavelength, and a value for a range is a mean over photon energy.", "The lowest plasmon is taken as the first energy at which ε₁ rises through zero with an ε₂ under 2, or under 5 if that zero is sharp. The strongest peak of energy loss can lie far higher. Over 8 eV ε₁ often grazes zero, so the plasmon can be many eV wide, and another zero could have counted. Its energy hasn't been tested against measurement."], "values": {"unscreened_plasma_energy_of_free_electrons_eV": 1.85, "least_unscreened_plasma_energy_over_polarisations_eV": 1.53, "polarisation_of_plasmon_and_onset": "across c", "lowest_plasmon_eV": 9.19, "interband_onset_eV": null, "reflectance_percent": {"450 nm": 43, "550 nm": 49, "633 nm": 49, "650 nm": 49}, "permittivity_at_633_nm": {"ε1": 10, "ε2": 21}, "interband_ε2": {"0.5 eV": 10, "0.75 eV": 11, "1 eV": 19, "1.25 eV": 19, "1.5 eV": 19, "2 eV": 21, "3 eV": 12, "5 eV": 9.5}, "colour_CIELAB": {"L*": 75, "a*": -2, "b*": 6, "C*": 6}, "sunlight_absorbed_by_an_opaque_piece_percent": 52, "daylight_through_a_10_nm_film_percent": 23, "width_of_hyperbolic_range_eV": 0.0, "absorption_of_a_small_sphere_in_water_um2_per_um3": {"400 to 700 nm": 13, "700 to 1350 nm": 3.7}, "mean_interband_ε2_from_800_to_2500_nm": 16}, "structure": {"cell": {"a": 3.511, "c": 12.332}, "sites": [["Zr", "4f", "1/3", "2/3", 0.0963], ["Se", "2b", 0, 0, 0.25]], "relaxed_in": "r²SCAN", "starting_structure": "a calculated one from the Alexandria database"}, "ground_state": {"method": "r²SCAN", "program": "dft", "energy_above_hull_meV_per_atom": 41, "magnetic_order": "none"}, "notes_on_the_results": {"notes": ["The free electrons' plasma energy is 1.85 eV (2.0 across c and 1.5 along c). The plasmon is given for light polarised across c, where the crystal conducts best. That polarisation's ε₁ first rises through zero at 0.34 eV, but with an ε₂ of 24 that is too damped to count as a plasmon. The lowest zero that is sharp, or has little loss, is the plasmon at 9.19 eV. By axis, the lowest plasmons are: none under 8 eV (a zero at 0.34 eV is too damped) across c and 6.05 eV (a zero at 0.29 eV is too damped) along c.", "Up to 8 eV, the mean ε₂ of the transitions between bands has local peaks of 21 at 1.9 eV, 15 at 4.3 eV and 9.0 at 6.6 eV. For light polarised across c, the ε₂ of the transitions between bands is already over 1 at 0.3 eV, the lowest energy that is looked at, so no onset is given. A clear window, in which it stays under 1 just above the plasmon, is looked for only where the plasmon lies under 5 eV.", "The absorption of a small sphere of it in water has no strong, clear peak between 0.5 and 5 eV, but rises to 55 μm² per μm³ by 5 eV. The sphere's plasmon needs ε₁ near −3.5 and a small ε₂.", "From 4.36 eV to 4.65 eV, ε₁ is negative for one polarisation and positive for another. But to count as hyperbolic it has to be larger in size than ε₂ in both, and no such range is 0.05 eV wide. Within that stretch it comes nearest at 4.52 eV, where ε is −1.0 + 11i across c and 1.6 + 19i along c.", "The remaining notes are on the crystal's structure and ground state.", "The crystal lies 41 meV per atom above another structure of this formula, a measured one (COD 2107069) in space group Pnnm."]}, "run_times": {"this_property": ["r²SCAN single point with independent-particle optics (6 atoms, 576 k-points, 99 bands, k·p interpolation between the k-points): 51 s on 4 vCPUs (AMD EPYC)."]}}